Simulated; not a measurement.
{"formula": "Cu3Zn2", "space_group": "R-3m", "property": "relaxed structure and formation energy", "method": {"name": "r²SCAN", "program": "dft", "known_error": "On alloys and other crystals with few anions or none in our tests, it missed measured formation enthalpies by 0.05 eV per atom and volumes by 1.5% on average. Its competing phases and elements may have used any of our builds. Put on one zero, their energies agreed within 0.13 meV per atom in nine of ten, but about one magnetic run in fifty ended in another state."}, "notes": ["A learned potential took the relaxation's first steps, and DFT finished it. No distortion of lower symmetry was looked for, except any that an order of spins or orbitals brings, so the crystal may be unstable against one.", "The hull is built from a list of measured and predicted phases of these elements, in the same method. Most of those were relaxed by a learned potential and then loosely by DFT, which in a few left the potential's cell as it was.", "In our tests the cohesive energies of 22 transition metals missed by 0.4 eV per atom on average, and a compound carries its elements' errors in proportion.", "The states at the Fermi level are averaged over about 0.1 eV.", "A label such as Cu1 counts that element's sites, in the structure's order.", "The formation energy is relative to fcc Cu and hcp Zn."], "values": {"formation_energy_eV_per_atom": -0.048, "energy_above_hull_meV_per_atom": 49, "cohesive_energy_eV_per_atom": 2.97, "band_gap_eV": 0.0, "states_at_fermi_level_per_eV_per_atom": 0.27, "unenhanced_sommerfeld_coefficient_mJ_per_K2_per_mol_of_atoms": 0.65, "density_g_per_cm3": 8.68, "volume_Å3_per_atom": 12.29, "magnetic_order": "none", "dimensions_of_bonding": 3, "is_polar": false, "nearest_neighbours_Å": {"Cu–Cu": 2.52, "Cu–Zn": 2.58}, "neighbours": {"Cu1": "6 Zn at 2.58 Å and 6 Cu at 2.61 Å [cuboctahedron]", "Cu2": "9 Cu (3 at 2.52 and 6 at 2.61 Å) and 3 Zn at 2.58 Å [cuboctahedron]", "Zn": "6 Cu at 2.58 Å and 6 Zn at 2.61 Å [cuboctahedron]"}, "lowest_mixture_of_other_formulas": [{"formula": "Cu3Zn", "space_group": "Pm-3m", "share_of_atoms": 0.59, "formation_energy_eV_per_atom": -0.076, "structure_is_by_analogy": true}, {"formula": "Cu5Zn8", "space_group": "I-43m", "share_of_atoms": 0.41, "formation_energy_eV_per_atom": -0.126, "structure_is_from": "the Materials Project"}], "energy_above_that_mixture_meV_per_atom": 49}, "structure": {"cell": {"a": 2.614, "c": 31.168}, "sites": [["Cu", "3a", 0, 0, 0], ["Cu", "6c", 0, 0, 0.1991], ["Zn", "6c", 0, 0, 0.4004]], "relaxed_in": "r²SCAN", "before_relaxation": {"source": "a calculated one from the Alexandria database", "space_group": "R-3m", "cell": {"a": 2.666, "c": 31.399}, "sites": [["Cu", "3a", 0, 0, 0], ["Cu", "6c", 0, 0, 0.199], ["Zn", "6c", 0, 0, 0.4004]]}}, "notes_on_the_results": {"notes": ["Another structure of this formula, one from Alexandria in space group Fdd2, lies 32 meV per atom below the crystal. That structure has a formation energy of −0.080 eV per atom and 12.3 Å³ per atom, and is listed with 10 atoms in its primitive cell. On its own mesh of k-points, that structure's gap is zero in r²SCAN.", "No lower state came from starting with parallel spins."]}, "run_times": {"relaxation_and_ground_state": ["The learned potential PET-MAD, first guess at the structure, which DFT may not use (5 atoms): 9 s on 4 vCPUs (AMD EPYC).", "r²SCAN single point, 5 runs (5 atoms): from 4 s (675 k-points, light settings) to 16 s (1,600 k-points) on 4 vCPUs (Intel Xeon), summing to 45 s.", "r²SCAN relaxation (5 atoms, 675 k-points, 4 steps): 19 s on 4 vCPUs (Intel Xeon).", "r²SCAN relaxation (5 atoms, 1,600 k-points, 5 steps): 12 s on 16 vCPUs (Intel Xeon).", "r²SCAN single point with band energies (5 atoms, 675 k-points, bands at 315 k-points): 14 s on 4 vCPUs (Intel Xeon).", "Together these used 9.0 vCPU-minutes."]}}